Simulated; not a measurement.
{"formula": "CsTbCdSe3", "space_group": "Cmcm", "property": "the gap in a hybrid made for molecules, with unscreened exchange at long range", "method": {"name": "a long-range corrected hybrid, starting from the crystal as relaxed in r²SCAN+rVV10", "program": "dft", "settings": {"hybrid": "CAM-B3LYP"}, "run_in": "CAM-B3LYP", "as_run": ["The DFT code calculated the crystal as relaxed in r²SCAN+rVV10, with no atom moved, in CAM-B3LYP, which has 19% exact exchange at short range and 65% at long range, with parameters fitted to molecules."], "in_general": "CAM-B3LYP (Yanai et al., 2004) and LC-ωPBE (Vydrov and Scuseria, 2006) lack a crystal's screening. Spin–orbit coupling and zero-point motion are left out. Allowing for those, in our tests CAM-B3LYP's gaps were 1 to 3 eV too wide in semiconductors and main-group oxides, and LC-ωPBE's 4 to 5, reaching 5 and 7 with partly filled d shells. CAM-B3LYP was within about 1 eV in alkali halides and alkaline-earth fluorides. The DFT code gives the levels and the moments. Our own scripts find the band edges, taking levels between the k-mesh's points from a like hybrid of shorter range.", "caveats": ["The 4f electrons of Tb are held in the core, so these bands lack their levels, some of which may really lie inside a gap.", "Our PAW files hold the 4f electrons of Tb in the core, as those of a trivalent ion, so its 4f moments and levels are left out unless a method treats that shell by name."]}, "notes": ["The DFT code calculated the crystal as relaxed in r²SCAN+rVV10, with no atom moved, in CAM-B3LYP, which has 19% exact exchange at short range and 65% at long range, with parameters fitted to molecules.", "The 4f electrons of Tb are held in the core, so these bands lack their levels, some of which may really lie inside a gap."], "values": {"band_gap_by_CAM-B3LYP_in_eV": 5.68}, "structure": {"cell": {"a": 4.254, "b": 15.818, "c": 11.094}, "sites": [["Cs", "4c", 0, 0.257, 0.25], ["Tb", "4a", 0, 0, 0], ["Cd", "4c", 0, 0.5427, 0.25], ["Se", "4c", 0, 0.9405, 0.25], ["Se", "8f", 0, 0.3787, 0.5449]], "relaxed_in": "r²SCAN+rVV10", "starting_structure": "a measured one from the Crystallography Open Database"}, "notes_on_the_results": {"notes": ["Band gap (CAM-B3LYP): 5.68 eV, direct, at Γ. r²SCAN+rVV10's own gap is 2.61 eV, from Γ to the zone-boundary point k = (0, 1, 0), and its least direct gap is 2.64 eV. Here k is in the reciprocal axes of the conventional cell."]}, "run_times": {"this_calculation": ["CAM-B3LYP single point (12 atoms, 24 k-points): 55 s on 16 vCPUs (AMD EPYC).", "The DFT code, double-range-separated hybrid single point with band energies (12 atoms, 24 k-points, bands at 3 k-points): 80 s on 16 vCPUs (AMD EPYC).", "Together these used 36 vCPU-minutes."]}}